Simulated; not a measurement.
{"material": "amorphous Al₈₀Y₁₂Sc₈ oxide", "family": "amorphous high-κ oxides", "design": {"base": "Al", "second": "Sc", "second_percent": 8, "third": "Y", "third_percent": 12, "fourth": null, "fourth_percent": 0, "nitrogen": 0}, "nominal_atomic_percent": {"Al": 32.0, "O": 60.0, "Sc": 3.2, "Y": 4.8}, "method": "One cell of this glass, which learned potentials quenched from the melt and DFT then relaxed. One cell's values scatter about the glass's. Springs kept the hot anions from pairing. So fast a quench leaves more disorder than a real glass has, and the composition may really crystallise or unmix. VASP then calculated the cells in r²SCAN+rVV10 at one k-point, without spin. A cell counts as relaxed if no force is over 0.15 eV/Å. A learned potential proposes how the ions follow a strain or a field, and directions in which it slides are pinned. That can leave one cell's modulus a fifth too high. The moduli are Voigt's averages, an upper bound. Neighbours are counted within 1.32 times the cation's usual distance to its three nearest anions, and their means are over the cations. The mean bond length averages each kind of bond's median. The formation energy is from the elements' crystals and molecules, whose runs had their own cutoff and k-meshes, with no correction. The electrons' responses are plain r²SCAN's. The spectrum is of independent electrons on a finer mesh, with the empty bands raised by HSE06's shift. Tauc's line is fitted where α is 30,000 to 200,000 per cm, and no gap is given where it ends well below the cells' lowest transitions. The index is at 633 nm, from ε∞ in a finite field, with that spectrum's dispersion.", "check_against_measurements": {"summary": "Against measurements on dense films and bulk glasses of oxides and oxynitrides, this method's mean error, and its root-mean-square error in a change, were: density 1% low and 5% (45 cases); Young's modulus 18% low and 21% (29 cases); index 1% high and 3% (34 cases); dielectric constant κ 3% low and 37% (76 cases); Tauc gap 13% low and 23% (31 cases, and 1 with no value). Over amorphous materials of all sorts, they were 1% high and 2% for 50 bond lengths, and 1% high and 13% for 53 coordination numbers. No formation energy or thermal conductivity was compared.", "properties": {"density": {"bar": "met", "least_change_taken_as_resolved": "12%"}, "Young's modulus": {"bar": "missed, with an error in a change of 21% (23% among films), against a bar of 11% and 64% for predicting no change", "least_change_taken_as_resolved": "26%"}, "refractive index": {"bar": "missed, with an error in a change of 4.1% among films, against a bar of 3.5% and 19% for predicting no change", "least_change_taken_as_resolved": "7%"}, "dielectric constant κ": {"bar": "missed, with an error in a change of 37% (45% among films), against a bar of 15% and 90% for predicting no change", "least_change_taken_as_resolved": "57%"}, "Tauc gap": {"bar": "missed, with an error in a change of 23%, against a bar of 9% and 39% for predicting no change", "least_change_taken_as_resolved": "26%"}, "mean bond length": {"bar": "missed, with an error in a change of 2.7% among films, against a bar of 2% and 22% for predicting no change", "least_change_taken_as_resolved": "4%"}, "mean coordination number": {"bar": "missed, with an error in a change of 13% (15% among films), against a bar of 10% and 69% for predicting no change", "least_change_taken_as_resolved": "17%"}}}, "atoms_in_the_cell": {"Al": 32, "O": 60, "Sc": 3, "Y": 5}, "density_g_per_cm3": 3.665, "youngs_modulus_gpa": 150.819, "mean_coordination": 5.275, "mean_bond_length_angstrom": 1.947, "formation_energy_ev_per_atom": -3.357, "bulk_modulus_gpa": 115.019, "shear_modulus_gpa": 58.847, "failures": [], "structure_from_the_learned_potential": {"cubic_cell_side_angstrom": 10.289, "positions_angstrom": {"Al": [[8.025, 2.805, 2.709], [7.492, 4.744, 4.563], [9.99, 2.246, 6.947], [7.675, 10.031, 9.062], [7.344, 6.897, 10.047], [9.91, 9.054, 9.679], [8.719, 4.998, 1.447], [4.236, 2.557, 7.19], [3.076, 7.764, 2.981], [4.174, 7.111, 9.838], [2.122, 8.452, 0.048], [0.667, 1.289, 2.587], [4.205, 8.521, 5.501], [3.179, 0.662, 4.754], [9.528, 7.798, 7.035], [1.549, 7.024, 5.053], [0.332, 6.298, 9.797], [7.422, 8.466, 4.345], [5.381, 2.74, 3.227], [0.687, 4.958, 6.967], [3.701, 4.558, 2.227], [6.182, 0.692, 5.253], [2.811, 4.864, 9.23], [6.01, 6.778, 2.264], [5.567, 5.212, 7.697], [7.254, 2.71, 7.363], [4.983, 9.918, 8.985], [6.514, 7.923, 6.962], [8.285, 5.178, 7.897], [0.079, 8.231, 2.494], [1.245, 4.031, 1.484], [9.094, 0.999, 4.888]], "O": [[8.682, 4.513, 3.207], [8.384, 1.959, 6.158], [3.18, 9.748, 6.218], [3.123, 8.671, 1.465], [6.093, 10.258, 0.098], [7.487, 6.192, 1.438], [3.155, 3.32, 8.447], [7.702, 0.038, 4.405], [0.32, 7.684, 8.604], [0.524, 1.686, 8.406], [1.969, 4.37, 2.987], [0.242, 0.78, 5.833], [8.792, 5.815, 9.573], [6.306, 3.804, 8.55], [0.744, 2.355, 1.118], [8.782, 8.149, 3.199], [4.314, 1.177, 8.57], [2.014, 1.534, 3.667], [3.307, 7.187, 4.743], [3.942, 1.488, 1.018], [1.366, 9.872, 9.617], [2.78, 4.169, 0.613], [1.12, 5.039, 8.679], [4.139, 3.874, 3.925], [4.322, 5.707, 8.842], [6.881, 6.507, 8.204], [0.631, 8.165, 5.978], [1.857, 5.475, 5.762], [5.85, 1.848, 6.538], [8.959, 3.495, 8.055], [4.183, 6.314, 2.509], [6.387, 6.059, 4.022], [7.518, 1.534, 8.791], [8.268, 3.319, 0.955], [9.136, 9.443, 7.965], [2.432, 6.676, 10.132], [6.289, 8.512, 2.825], [5.256, 3.769, 1.732], [9.544, 5.985, 6.922], [6.745, 1.538, 2.133], [5.643, 7.24, 0.434], [4.602, 4.309, 6.512], [0.532, 3.467, 6.065], [3.579, 9.347, 3.825], [7.989, 7.887, 5.978], [6.865, 3.127, 4.084], [5.855, 9.195, 5.469], [8.122, 8.485, 10.136], [1.338, 7.368, 3.318], [7.313, 4.641, 6.359], [6.342, 9.269, 8.068], [0.347, 7.923, 0.734], [3.098, 2.031, 5.933], [4.905, 1.16, 4.033], [9.075, 0.334, 0.047], [3.736, 8.7, 9.199], [0.149, 9.962, 2.379], [0.131, 5.249, 1.032], [5.049, 7.072, 6.476], [9.391, 1.826, 3.33]], "Sc": [[9.298, 2.253, 9.745], [2.139, 3.414, 4.793], [4.578, 5.576, 5.004]], "Y": [[5.859, 2.371, 0.057], [2.432, 1.755, 9.798], [1.282, 9.891, 7.299], [8.006, 9.904, 1.843], [4.734, 10.123, 2.044]]}}, "structure_relaxed_by_dft": {"cubic_cell_side_angstrom": 10.287, "positions_angstrom": {"Al": [[8.027, 2.814, 2.694], [7.507, 4.746, 4.545], [9.991, 2.235, 6.935], [7.67, 10.04, 9.058], [7.326, 6.9, 10.049], [9.895, 9.049, 9.678], [8.711, 5.003, 1.39], [4.23, 2.556, 7.188], [3.077, 7.755, 2.987], [4.164, 7.125, 9.839], [2.103, 8.454, 0.058], [0.665, 1.285, 2.585], [4.208, 8.508, 5.504], [3.179, 0.652, 4.754], [9.526, 7.789, 7.037], [1.555, 7.008, 5.061], [0.333, 6.294, 9.8], [7.426, 8.469, 4.347], [5.388, 2.723, 3.219], [0.668, 4.946, 6.973], [3.705, 4.553, 2.233], [6.185, 0.692, 5.261], [2.81, 4.871, 9.236], [6.004, 6.776, 2.265], [5.561, 5.253, 7.69], [7.256, 2.732, 7.339], [4.98, 9.924, 8.983], [6.519, 7.94, 6.957], [8.254, 5.159, 7.916], [0.079, 8.226, 2.502], [1.248, 4.03, 1.499], [9.092, 1.0, 4.876]], "O": [[8.682, 4.52, 3.171], [8.382, 1.955, 6.15], [3.184, 9.74, 6.224], [3.111, 8.663, 1.471], [6.097, 10.27, 0.09], [7.459, 6.178, 1.432], [3.171, 3.327, 8.459], [7.696, 0.043, 4.395], [0.292, 7.672, 8.613], [0.534, 1.682, 8.394], [1.976, 4.371, 3.001], [0.243, 0.778, 5.821], [8.772, 5.784, 9.608], [6.378, 3.872, 8.546], [0.746, 2.355, 1.122], [8.78, 8.146, 3.205], [4.315, 1.186, 8.565], [2.017, 1.525, 3.664], [3.318, 7.172, 4.749], [3.943, 1.491, 1.022], [1.353, 9.87, 9.619], [2.781, 4.177, 0.623], [1.116, 5.028, 8.684], [4.143, 3.859, 3.928], [4.32, 5.716, 8.849], [6.894, 6.534, 8.205], [0.644, 8.15, 5.992], [1.862, 5.467, 5.786], [5.847, 1.855, 6.544], [8.982, 3.49, 8.041], [4.179, 6.314, 2.502], [6.381, 6.049, 4.014], [7.521, 1.548, 8.776], [8.259, 3.309, 0.934], [9.129, 9.446, 7.963], [2.416, 6.681, 10.112], [6.285, 8.506, 2.832], [5.257, 3.77, 1.734], [9.529, 5.976, 6.946], [6.736, 1.543, 2.132], [5.634, 7.262, 0.434], [4.609, 4.302, 6.528], [0.523, 3.465, 6.052], [3.586, 9.335, 3.83], [7.997, 7.892, 5.976], [6.871, 3.135, 4.071], [5.859, 9.183, 5.478], [8.115, 8.484, 10.134], [1.34, 7.364, 3.329], [7.323, 4.633, 6.339], [6.337, 9.28, 8.066], [0.34, 7.919, 0.742], [3.093, 2.023, 5.933], [4.908, 1.152, 4.041], [9.066, 0.342, 0.041], [3.729, 8.713, 9.201], [0.146, 9.956, 2.377], [0.141, 5.245, 1.03], [5.069, 7.04, 6.487], [9.392, 1.831, 3.323]], "Sc": [[9.303, 2.253, 9.726], [2.132, 3.399, 4.796], [4.583, 5.551, 5.008]], "Y": [[5.871, 2.389, 0.051], [2.435, 1.76, 9.798], [1.28, 9.89, 7.301], [7.998, 9.897, 1.834], [4.734, 10.119, 2.04]]}}, "run_times": ["melt and quench on the learned potential PET-MAD-S 1.6 (with VASP's single points, to correct its pressure), 6 runs (100 atoms): 5,912 to 10,667 s each on 4 vCPUs (AMD EPYC).", "r²SCAN+rVV10 relaxation in VASP, 6 runs (100 atoms): 298 to 486 s each on 16 vCPUs (AMD EPYC, Intel Xeon).", "r²SCAN response to a field in VASP, 4 runs (100 atoms): 882 to 1,524 s each on 16 vCPUs (AMD EPYC, Intel Xeon).", "r²SCAN+rVV10 force constants in VASP, 4 runs (100 atoms): 477 to 748 s each on 16 vCPUs (AMD EPYC).", "r²SCAN+rVV10 elastic constants in VASP, 6 runs (100 atoms): 839 to 1,272 s each on 16 vCPUs (AMD EPYC, Intel Xeon).", "HSE06 levels in VASP, 4 runs (100 atoms): 109 to 218 s each on 16 vCPUs (AMD EPYC, Intel Xeon).", "r²SCAN optical spectrum in VASP, 4 runs (100 atoms): 383 to 619 s each on 16 vCPUs (AMD EPYC, Intel Xeon)."]}